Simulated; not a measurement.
{"formula": "YBS3", "space_group": "P2_1/c", "property": "Bader charges", "method": {"name": "r²SCAN, with Bader's analysis of the density", "program": "our DFT code", "known_error": "In our tests on over 100 crystals, our DFT code's and VASP's mean charges of an element differed by 0.01 e in the median, and by about 0.3 e at most, in perchlorates, where our DFT code's match a calculation with all the electrons."}, "notes": ["A Bader charge is not an oxidation state: in a salt it's usually smaller, and in an alloy it also counts how the atoms share the space.", "Our own script averages the atoms' charges, and gives any maximum of the density on a bond between two like atoms of a non-metal or metalloid to those atoms.", "The remaining notes are on the crystal's structure and ground state.", "The gap in r²SCAN is typically 20 to 30% too narrow, by our tests."], "structure": {"cell": {"a": 6.262, "b": 7.133, "c": 10.463, "beta": 124.07}, "sites": [["Y", "4e", 0.2028, 0.1282, 0.2474], ["B", "4e", 0.1972, 0.6521, 0.0936], ["S", "4e", 0.0617, 0.1973, 0.9321], ["S", "4e", 0.2756, 0.6855, 0.9523], ["S", "4e", 0.3843, 0.0041, 0.7551]], "relaxed_in": "r²SCAN", "starting_structure": "a calculated one from the Alexandria database"}, "values": {"mean_charges_e": {"Y": 2.07, "B": 1.76, "S": -1.28}, "mean_basin_volumes_Å3": {"Y": 14.6, "B": 3.8, "S": 26.1}}, "ground_state": {"method": "r²SCAN", "program": "our DFT code", "energy_above_hull_meV_per_atom": 28, "magnetic_order": "none"}, "run_times": {"this_property": ["Our DFT code, r²SCAN single point with Bader charges (20 atoms, 120 k-points): 10 s on 16 vCPUs (AMD EPYC)."]}}